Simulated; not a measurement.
{"formula": "TiPdZn", "space_group": "P6_3/mmc", "property": "orbital make-up of the electronic states", "method": {"name": "r²SCAN, with Löwdin's projections of the states", "program": "our DFT code", "known_error": "In our tests on 61 crystals, our DFT code and VASP agreed within 0.05 eV on a centre and 1 point on a share nine times in ten, but another choice of orbitals often changes a share by 10 to 60% of itself, and typically moves a centre by 0.1 eV, or by 0.3 for an early metal's d and 0.7 for a metal's p."}, "notes": ["Our DFT code projects the states on free atoms' orbitals, made orthogonal by Löwdin's method, and our own script averages over energy, so counts and shares are approximate.", "A shell's centre is the mean energy of the middle 80% of its filled states, over all its element's atoms, and its marks are the means around their 10% and 90% points. Its count includes its share of the bonds, so a formally empty shell has one too.", "In our tests against measurement (in arXiv:1505.05245 and arXiv:2007.11150), r²SCAN put the d states of Zn and Cd 1.6 to 3.2 eV too high.", "Energies are from the Fermi level, and states are counted down to −12 eV, or −17 for Ti 3d and Zn 3d. A shell may have gaps between its marks, so its centre is a mean and needn't be a level. Weight in a distant band can pull a mark far out, and the centre too.", "Densities of states are of both spins, and are converged to about 5%, except beside narrow peaks and in dips. Those at the Fermi level are averaged over about 0.1 eV, so beside a steep edge they take in its tail.", "The rest of the states lies in shells that aren't named, such as most elements' outer s, or in no orbital, as between the atoms. Most metals' empty p shells aren't projected on, so their neighbours' counts and shares take in part of that weight."], "caution": "The crystal's structure or ground state is in some doubt; see the notes after the results.", "structure": {"cell": {"a": 4.415, "c": 5.241}, "sites": [["Ti", "2a", 0, 0, 0], ["Pd", "2c", "1/3", "2/3", 0.25], ["Zn", "2d", "1/3", "2/3", 0.75]], "relaxed_in": "r²SCAN", "starting_structure": "a guess, made by putting other elements into another crystal's structure, and relaxing or resizing it with learned potentials"}, "values": {"filled_shells": {"Ti 3d": {"electrons_per_atom": 3.0, "centre_eV": -1.6, "lower_mark_eV": -4.7, "upper_mark_eV": -0.3}, "Pd 4d": {"electrons_per_atom": 9.4, "centre_eV": -3.58, "lower_mark_eV": -5.3, "upper_mark_eV": -2.3}, "Zn 3d": {"electrons_per_atom": 9.9, "centre_eV": -7.31, "lower_mark_eV": -7.5, "upper_mark_eV": -6.7}}, "states_at_the_fermi_level_per_eV_per_atom": 0.46, "mean_states_per_eV_per_atom_in_ranges_from_the_fermi_level": {"−1.5 to 0 eV": 0.68, "−0.3 to 0 eV": 0.58, "0 to 0.3 eV": 0.51, "0 to 1.5 eV": 0.77}, "shares_at_the_fermi_level_percent": {"Ti 3d": 66, "Pd 4d": 12, "Zn 3d": 1, "the rest": 21}, "states_at_the_fermi_level_per_eV_per_atom_of_its_element": {"Ti 3d": 0.92, "Pd 4d": 0.17, "Zn 3d": 0.008}}, "ground_state": {"method": "r²SCAN", "program": "our DFT code", "energy_above_hull_meV_per_atom": 0, "magnetic_order": "antiferromagnetic"}, "notes_on_the_results": {"notes": ["Within 1.5 eV of the Fermi level the density of states, per eV and atom and averaged over about 0.1 eV, is highest (1.47) at +1.35 eV. Within 1.5 eV of the Fermi level it is lowest (0.43) at the lower end of that range.", "The remaining notes are on the crystal's structure and ground state.", "Learned potentials relaxed some other structures of this formula and put them higher, and DFT didn't calculate them, so one may still be lower.", "Only some starts reach its moments, and DFT often gives such a metal moments that the real one lacks, so this one's may not be real.", "In its magnetic order, a distortion shifts atoms by up to 0.02 Å, which is averaged out in the structure that is given."]}, "run_times": {"this_property": ["Our DFT code, r²SCAN single point with density of states (12 atoms, 9×9×9 k-mesh, 17×17×17 k-mesh for the density of states, spin-polarised): 3.1 min on 16 vCPUs (AMD EPYC)."]}}